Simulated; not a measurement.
{"formula": "La2YCu2Ga2", "space_group": "R-3m", "property": "plasma frequency and Fermi velocity", "method": {"name": "r²SCAN", "program": "The DFT code and BoltzTraP2 26.3.1", "known_error": "In our tests on 28 metals, its plasma frequencies missed the measured ones by 13% in the median and were mostly too high, most of all in the magnets Fe and FeSn, at 1.7 and 2.6 times the measured."}, "notes": ["BoltzTraP2 interpolated the bands from 144 irreducible k-points. The sums over the Fermi surface are at 300 K, without spin–orbit coupling. The plasma frequency is Drude's, unscreened. All electrons are taken to have one mean free path λ, which isn't calculated. Correlations that make electrons heavier are left out."], "structure": {"cell": {"a": 4.387, "c": 27.522}, "sites": [["La", "6c", 0, 0, 0.1294], ["Y", "3a", 0, 0, 0], ["Cu", "6c", 0, 0, 0.3938], ["Ga", "6c", 0, 0, 0.2693]], "relaxed_in": "r²SCAN", "starting_structure": "a calculated one from the Alexandria database"}, "values": {"plasma_frequency_eV": 3.34, "rms_fermi_velocity_1e5_m_per_s": 4.05, "resistivity_times_mean_free_path_1e-16_ohm_m2": 19.1, "lowest_plasma_frequency_eV": 3.26, "highest_plasma_frequency_eV": 3.5, "resistivity_times_mean_free_path_along_best_axis_1e-16_ohm_m2": 18.2, "resistivity_times_mean_free_path_along_worst_axis_1e-16_ohm_m2": 19.6}, "ground_state": {"method": "r²SCAN", "program": "dft", "energy_above_hull_meV_per_atom": 44, "magnetic_order": "none"}, "notes_on_the_results": {"notes": ["The plasma frequency is 3.26 eV in the ab plane and 3.50 along c, with a root mean square of 3.34. On their own k-mesh, these sums have 0.57 states per eV and atom at the Fermi level.", "The resistivity times λ is 19.6 × 10⁻¹⁶ Ω m² in the ab plane and 18.2 along c, with a harmonic mean of 19.1."]}, "run_times": {"this_property": ["r²SCAN single point with band energies, 2 runs (7 atoms, 392 k-points): 15 s (bands at 66 k-points) and 23 s (bands at 144 k-points) on 4 vCPUs (AMD EPYC).", "r²SCAN single point with band energies (7 atoms, 392 k-points, bands at 320 k-points): 12 s on 16 vCPUs (AMD EPYC).", "BoltzTraP2, band interpolation and Boltzmann transport, 2 runs (7 atoms, 6 bands): 3 s (66 irreducible k-points) and 3 s (144 irreducible k-points) on 4 vCPUs (AMD EPYC).", "Together these used 6.1 vCPU-minutes."]}}